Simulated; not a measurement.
{"formula": "K2NiSnO4", "space_group": "C2", "property": "magnetic ground state among collinear orders", "method": {"name": "r²SCAN+U (U = 2.4 eV on Ni)", "program": "dft", "known_error": "On oxides and halides with a U in our tests, it told rightly whether a magnet has a net moment or is an antiferromagnet in 158 of 184, missed measured ordered moments by 0.3 μB on average, and gave an order to 10 of 11 that really have none. Its competing phases and elements may have used any of our builds. Put on one zero, their energies agreed within 0.13 meV per atom in nine of ten, but about one magnetic run in fifty ended in another state."}, "notes": ["The moments are spins alone, and a site's is that within a sphere whose radius is about 0.4 of its atom's shortest bond.", "A label such as O1 counts that element's sites, in the structure's order.", "The values with spin–orbit coupling rest on a further run, with no atom moved and the spins started along c. All the others leave it out.", "In our tests on oxides of divalent Mn or Ni, the gap in r²SCAN with a U was mostly too narrow, by up to 1.8 eV."], "caution": "Some of these results are doubtful; see the notes after them.", "values": {"magnetic_order": "ferromagnetic", "kind_of_order_is_decided_in_this_method": true, "net_moment_μB_per_formula_unit": 2.0, "magnetisation_T": 0.18, "site_moments_μB": {"Ni": 1.65, "O1": 0.06, "O2": 0.03}, "with_spin_orbit": {"sizes_of_spin_moments_μB": {"Ni": 1.65}, "net_spin_moment_μB_per_formula_unit": 2.0}, "without_it_on_the_same_k_points": {"sizes_of_spin_moments_μB": {"Ni": 1.65}, "net_spin_moment_μB_per_formula_unit": 2.0}, "list_of_orders": [{"order": "parallel spins", "energy_meV_per_magnetic_atom": 0}, {"order": "spins opposed in half of the Ni–Ni pairs at 5.43 Å, half at 5.71 Å and all at 7.35 Å", "energy_meV_per_magnetic_atom": 0.7}, {"order": "spins opposed in half of the Ni–Ni pairs at 5.43 Å, half at 5.71 Å and none at 7.35 Å", "energy_meV_per_magnetic_atom": 0.7}, {"order": "spins opposed in none of the Ni–Ni pairs at 5.43 Å, all at 5.71 Å and none at 7.35 Å", "energy_meV_per_magnetic_atom": 0.8}, {"order": "spins opposed in all of the Ni–Ni pairs at 5.43 Å, none at 5.71 Å and none at 7.35 Å", "energy_meV_per_magnetic_atom": 1.1}]}, "structure": {"cell": {"a": 7.994, "b": 7.349, "c": 5.916, "beta": 132.32}, "sites": [["K", "2a", 0, 0, 0], ["K", "2b", 0, 0.7385, 0.5], ["Ni", "2a", 0, 0.4829, 0], ["Sn", "2b", 0, 0.2228, 0.5], ["O", "4c", 0.1479, 0.3458, 0.8899], ["O", "4c", 0.2385, 0.0677, 0.5853]], "relaxed_in": "r²SCAN+U (U = 2.4 eV on Ni)", "starting_structure": "a calculated one from the Alexandria database"}, "ground_state": {"method": "r²SCAN+U", "program": "dft", "energy_above_hull_meV_per_atom": 95}, "notes_on_the_results": {"notes": ["By their coarse meshes of k-points, the list's energies can be several meV off.", "This is the lowest state found from nine collinear starts. The list's distances and energies, per Ni, are from rougher runs with fewer k-points, on the structure relaxed from parallel spins. With the full k-points, and relaxed only where that promised a gain, the best other state lies 0.7 meV per Ni higher. The list leaves out further states, from +1.0 up.", "The electrons with a U may settle in several states, and this is the lowest that a search found in this cell."]}}